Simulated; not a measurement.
{"formula": "MgZr2Zn3", "space_group": "P4/mmm", "property": "plasma frequency and Fermi velocity", "method": {"name": "r²SCAN", "program": "The DFT code and BoltzTraP2 26.3.1", "known_error": "In our tests on 28 metals, its plasma frequencies missed the measured ones by 13% in the median and were mostly too high, most of all in the magnets Fe and FeSn, at 1.7 and 2.6 times the measured."}, "notes": ["BoltzTraP2 interpolated the bands from 462 irreducible k-points. The sums over the Fermi surface are at 300 K, without spin–orbit coupling. The plasma frequency is Drude's, unscreened. All electrons are taken to have one mean free path λ, which isn't calculated. Correlations that make electrons heavier are left out.", "These are the figures of the magnetic order that is given, and can change much with that order."], "caution": "The crystal's structure or ground state is in some doubt; see the notes after the results.", "structure": {"cell": {"a": 3.091, "c": 11.278}, "sites": [["Mg", "1a", 0, 0, 0], ["Zr", "2g", 0, 0, 0.3288], ["Zn", "1d", 0.5, 0.5, 0.5], ["Zn", "2h", 0.5, 0.5, 0.1576]], "relaxed_in": "r²SCAN", "starting_structure": "a calculated one from the Alexandria database"}, "values": {"plasma_frequency_eV": 4.41, "rms_fermi_velocity_1e5_m_per_s": 4.86, "resistivity_times_mean_free_path_1e-16_ohm_m2": 13.8, "lowest_plasma_frequency_eV": 3.22, "highest_plasma_frequency_eV": 4.9, "resistivity_times_mean_free_path_along_best_axis_1e-16_ohm_m2": 11.3, "resistivity_times_mean_free_path_along_worst_axis_1e-16_ohm_m2": 24.8, "spin_polarisation_of_current_percent": -11}, "ground_state": {"method": "r²SCAN", "program": "dft", "energy_above_hull_meV_per_atom": 60, "magnetic_order": "ferromagnetic", "kind_of_order_is_decided_in_this_method": false}, "notes_on_the_results": {"notes": ["The plasma frequency is 4.90 eV in the ab plane and 3.22 along c, with a root mean square of 4.41.", "The resistivity times λ is 11.3 × 10⁻¹⁶ Ω m² in the ab plane and 24.8 along c, with a harmonic mean of 13.8.", "The mean plasma frequency is 2.94 eV for the majority spin and 3.29 eV for the minority spin, which add in squares. In these sums the two spins have 0.24 and 0.32 states per eV and atom, with root-mean-square velocities of 4.95 and 4.80 × 10⁵ m/s. With one relaxation time, the current's spin polarisation is 11%, in favour of the minority spin.", "The remaining notes are on the crystal's structure and ground state.", "The magnetic order is undecided, since the lowest states are too close to rank with confidence. DFT often gives a metal weak moments that the real one lacks, so this one's may not be real."]}, "run_times": {"this_property": ["r²SCAN single point with band energies (6 atoms, 768 k-points, bands at 84 k-points, spin-polarised): 29 s on 4 vCPUs (AMD EPYC).", "r²SCAN single point with band energies, 4 runs (6 atoms, 768 k-points, spin-polarised): from 9 s to 18 s (both of those: bands at 320 k-points) on 16 vCPUs (AMD EPYC), summing to 56 s.", "BoltzTraP2, band interpolation and Boltzmann transport, 3 runs (6 atoms, 11 bands): from 13 s (84 irreducible k-points) to 15 s (180 irreducible k-points) on 4 vCPUs (AMD EPYC), summing to 42 s.", "Together these used 20 vCPU-minutes."]}}